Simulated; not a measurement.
{"material": "amorphous SiO₂/largely crystalline HfO₂ with an oxide layer of 75% Ti and 25% Tc", "family": "dipole layers between amorphous silica and largely crystalline hafnia", "design": {"dopant": "Tc", "codopant": "Ti", "share": 75}, "added_cations_1e14_per_cm2": {"Tc": 1.81, "Ti": 5.44}, "method": "Learned potentials made this structure. NEP89 quenched the two films, and PET-MAD relaxed them, and then, with every mass set to 25 u, melted the middle of the stack at 5000 K, held it at 3200 K for 4.5 ps, cooled it to 1400 K in 9 ps and then to 100 K, and relaxed it. r²SCAN at 500 eV (PAW, Γ point, dipole correction) then relaxed it for up to 12 steps, towards 0.12 eV/Å. Atoms tagged 0 stayed where the potentials put them, and those tagged 2 moved as one body. The undoped stacks' and crystalline oxides' values were calculated beforehand in the DFT code, with the same PAW files. A threshold shift is the vacuum step of a blank, which is the same stack with a layer of HfO₂, less this stack's. In trials with Tc alone, no chain of bonds joined the silica to the hafnia in 8 of 11 cells. The shift of such a cell is that of two separate faces with the oxide between them, and not of a bonded gate stack.", "check_against_measurements": "This method missed its check: for six elements, differences between mean shifts were 0.32 V off, where 0.25 was allowed and predicting no change gives 0.44. That supports a large change's direction, and not its size. The other quantities are unchecked. No measured shift was compared for Tc. Measured with Ti alone, in other stacks: about +0.25 V for 1 nm of its oxide (Maeng et al., Applied Physics Letters 96, 082905, 2010).", "limits": "There is no silicon channel, gate metal or fixed charge, and the layer was put at the interface by hand. The potentials have no explicit long-range electrostatics. PET-MAD's energies favour large dipoles more than r²SCAN's do, so it probably exaggerates differences between layers. The slab's free faces can set its gap. The melt's height is fixed by an assumed volume for each oxide, which the added thickness mostly repeats.", "note": "This is one small glass. Its step scatters from glass to glass by 0.6 to 1.2 V, depending on the layer, so only the mean of many is a prediction. A state's shares are as the DFT code divides it among the atoms, and another division would give other shares.", "zero_of_the_shifts": "The blank only adds HfO₂ to HfO₂, which should shift nothing, yet its vacuum step lies 0.26 ± 0.05 V from that of the stack with no layer, for an unknown cause. So the zero of these shifts is unsure by about that much, and those from the blank were mostly more negative than the measured ones.", "threshold_shift_of_all_cells_V": {"mean": -0.349, "standard_error": 0.079, "cells": 114, "mean_from_the_stack_with_no_layer": -0.101}, "r2SCAN": {"vacuum_step_hafnia_less_silica_eV": -1.61, "slab_gap_eV": 1.54, "highest_filled_state_shares": {"O": 0.95, "Si": 0.0, "Hf": 0.05, "Tc": 0.0, "Ti": 0.0}, "lowest_empty_state_shares": {"O": 0.48, "Si": 0.0, "Hf": 0.0, "Tc": 0.45, "Ti": 0.06}, "threshold_shift_V": -0.389, "largest_force_left_eV_per_angstrom": 0.095, "dopants": {"Tc": {"effective_coordination_number": 3.85, "oxygen_bond_angstrom": 1.714, "share_of_its_oxygens_on_Si": 0.0, "share_of_its_oxygens_on_Hf": 0.38}, "Ti": {"effective_coordination_number": 3.99, "oxygen_bond_angstrom": 1.832, "share_of_its_oxygens_on_Si": 0.3, "share_of_its_oxygens_on_Hf": 0.35}}, "Si_O_Si_bridges": 45, "oxygens_on_one_Si": 6, "O_O_bonds": 0}, "HSE06_on_that_structure": {"vacuum_step_hafnia_less_silica_eV": -1.688, "slab_gap_eV": 2.467}, "structure_from_the_learned_potentials": {"cell_angstrom": [10.5, 10.5, 30.0], "elements": "O O O O Si O O Si O O O Si O O Si O O Si O O O O O O O O O O Si O Si O Si O O Si O Si O O O O Si O Si O O Si O O Si Si Si O O Si O O O O O Si Si O Si Si O Si Si Si O O O O O O O O O O O Hf Hf O Hf Hf O O O O O O O O O O O O O Hf O Hf O Hf O O O Hf O O O O Hf O O O O O Hf O Hf O Hf Hf Hf Hf Hf Hf Hf Hf O O O Hf Hf O O Hf O O O Hf O Hf Tc O O O O O Ti O O O O Ti Ti Ti O O O O O O O O O Tc O Ti Ti", "tags": "101111010100111100110011010010011000100010010101010101110000000101001001112111112221212111222121222222121211122211112212112111112122122222221112111111111111111111111111111", "positions_angstrom": [[1.443, 1.82, 10.104], [8.316, 8.392, 5.554], [4.378, 5.024, 9.619], [2.308, 1.007, 12.446], [2.756, 1.741, 11.068], [9.227, 5.209, 12.239], [6.318, 6.711, 5.375], [4.65, 4.07, 10.888], [1.421, 1.264, 5.629], [6.545, 0.682, 10.34], [6.534, 1.057, 6.054], [5.37, 5.598, 6.067], [4.864, 9.015, 10.362], [3.572, 6.903, 11.858], [1.633, 10.005, 12.531], [8.242, 5.007, 14.757], [9.181, 1.003, 5.695], [1.27, 0.757, 8.926], [6.302, 1.489, 12.783], [8.31, 2.558, 11.691], [0.269, 9.429, 5.83], [5.67, 9.144, 5.862], [7.592, 7.132, 12.254], [3.224, 7.376, 9.321], [2.613, 5.385, 7.67], [0.194, 3.312, 12.817], [7.86, 4.992, 8.231], [8.038, 2.604, 7.412], [3.796, 5.77, 13.032], [3.978, 0.631, 5.83], [2.709, 4.539, 6.286], [8.837, 6.287, 9.946], [3.544, 8.101, 10.772], [3.137, 3.019, 6.583], [5.168, 0.045, 8.127], [8.206, 8.943, 8.454], [0.772, 9.803, 9.609], [0.126, 0.5, 6.213], [1.202, 4.577, 5.694], [2.591, 0.856, 7.999], [3.299, 3.228, 11.227], [9.595, 8.329, 7.876], [6.825, 8.054, 6.137], [2.499, 4.954, 13.593], [2.78, 1.459, 6.498], [3.93, 0.909, 10.339], [8.992, 4.563, 5.892], [8.946, 6.641, 11.518], [10.44, 6.802, 5.902], [5.954, 3.156, 10.632], [10.389, 5.257, 6.374], [10.168, 9.209, 10.702], [3.793, 6.082, 8.511], [0.081, 10.131, 12.007], [9.771, 3.83, 10.123], [6.828, 1.977, 11.33], [3.939, 5.173, 5.398], [8.042, 10.459, 7.889], [7.034, 8.044, 7.766], [0.086, 0.824, 7.825], [4.993, 6.322, 7.468], [9.786, 8.22, 6.26], [7.77, 4.099, 6.882], [8.646, 9.192, 10.025], [9.235, 4.966, 9.101], [5.149, 0.018, 9.767], [6.305, 4.276, 6.223], [5.329, 0.082, 6.504], [9.509, 3.681, 11.743], [7.97, 1.132, 6.777], [10.423, 5.112, 8.009], [2.478, 9.109, 11.457], [9.941, 3.569, 20.837], [1.963, 3.731, 20.708], [5.739, 7.086, 24.57], [9.832, 7.014, 20.952], [4.637, 3.544, 21.041], [4.894, 5.027, 18.948], [2.671, 2.758, 15.266], [7.151, 3.601, 20.768], [8.502, 1.835, 22.808], [1.782, 8.832, 24.197], [4.368, 0.083, 23.097], [5.303, 2.552, 16.007], [9.616, 3.585, 23.097], [8.677, 7.152, 19.152], [5.78, 5.33, 22.614], [1.08, 10.491, 16.699], [4.807, 1.948, 19.022], [10.282, 5.66, 18.762], [8.181, 7.081, 24.623], [2.929, 0.083, 24.621], [3.253, 5.333, 22.809], [1.882, 7.155, 20.366], [0.488, 7.085, 24.569], [7.632, 8.837, 18.265], [5.739, 3.582, 24.572], [0.531, 8.831, 22.612], [2.93, 3.582, 24.625], [1.781, 5.332, 24.197], [8.18, 0.082, 24.621], [7.034, 8.832, 24.198], [1.46, 7.496, 16.717], [1.782, 1.831, 24.197], [9.788, 8.808, 15.38], [0.53, 5.333, 22.611], [1.898, 10.422, 20.316], [0.776, 8.759, 20.562], [4.702, 7.041, 21.036], [3.252, 1.834, 22.808], [8.504, 8.832, 22.808], [8.501, 5.334, 22.807], [0.904, 5.463, 20.496], [9.877, 0.217, 20.887], [7.681, 5.329, 19.042], [2.208, 4.964, 18.307], [8.18, 3.584, 24.624], [5.78, 1.825, 22.615], [6.026, 5.418, 20.459], [0.529, 1.824, 22.613], [8.59, 3.544, 19.322], [4.18, 0.568, 14.339], [7.032, 1.831, 24.199], [5.677, 8.747, 20.449], [3.563, 0.307, 19.187], [3.529, 3.647, 19.336], [0.866, 1.886, 20.415], [8.032, 9.003, 16.266], [4.367, 3.584, 23.101], [6.119, 1.814, 20.54], [2.93, 7.082, 24.622], [5.78, 8.831, 22.614], [4.585, 0.177, 20.978], [9.618, 0.084, 23.096], [7.032, 5.333, 24.199], [3.252, 8.833, 22.807], [0.489, 3.585, 24.567], [4.368, 7.085, 23.098], [5.74, 0.084, 24.57], [0.488, 0.083, 24.569], [6.895, 10.351, 15.292], [8.631, 0.033, 19.19], [8.9, 0.319, 17.064], [9.618, 7.084, 23.095], [3.929, 1.658, 15.687], [0.175, 2.399, 15.457], [8.701, 3.771, 17.157], [5.727, 8.999, 13.069], [3.622, 0.607, 17.009], [10.003, 8.824, 19.041], [1.114, 3.79, 14.369], [0.657, 4.963, 15.687], [7.118, 7.298, 20.402], [7.599, 1.827, 19.072], [8.698, 6.748, 16.978], [5.95, 0.067, 13.828], [1.034, 5.814, 17.271], [1.008, 8.968, 15.675], [4.909, 4.82, 12.286], [7.072, 10.358, 20.48], [6.311, 5.124, 16.575], [7.068, 7.647, 15.125], [2.274, 1.985, 18.921], [1.737, 9.403, 14.03], [4.747, 6.504, 14.119], [10.141, 1.9, 18.747], [10.181, 7.732, 11.456], [7.961, 5.184, 16.397], [4.535, 9.128, 18.882], [6.31, 7.335, 13.579], [10.404, 1.363, 16.868]]}, "structure_after_r2SCAN": {"cell_angstrom": [10.5, 10.5, 30.0], "elements": "O O O O Si O O Si O O O Si O O Si O O Si O O O O O O O O O O Si O Si O Si O O Si O Si O O O O Si O Si O O Si O O Si Si Si O O Si O O O O O Si Si O Si Si O Si Si Si O O O O O O O O O O O Hf Hf O Hf Hf O O O O O O O O O O O O O Hf O Hf O Hf O O O Hf O O O O Hf O O O O O Hf O Hf O Hf Hf Hf Hf Hf Hf Hf Hf O O O Hf Hf O O Hf O O O Hf O Hf Tc O O O O O Ti O O O O Ti Ti Ti O O O O O O O O O Tc O Ti Ti", "tags": "101111010100111100110011010010011000100010010101010101110000000101001001112111112221212111222121222222121211122211112212112111112122122222221112111111111111111111111111111", "positions_angstrom": [[1.466, 1.863, 10.066], [8.316, 8.392, 5.554], [4.374, 5.067, 9.637], [2.341, 1.061, 12.368], [2.794, 1.814, 11.012], [9.156, 5.275, 12.244], [6.318, 6.711, 5.375], [4.696, 4.13, 10.894], [1.421, 1.264, 5.629], [6.614, 0.795, 10.285], [6.534, 1.057, 6.054], [5.37, 5.598, 6.067], [4.957, 9.118, 10.336], [3.871, 7.065, 11.815], [1.696, 10.061, 12.453], [7.927, 5.833, 14.572], [9.181, 1.003, 5.695], [1.27, 0.757, 8.926], [6.24, 1.662, 12.691], [8.366, 2.612, 11.72], [0.269, 9.429, 5.83], [5.67, 9.144, 5.862], [7.714, 7.373, 12.236], [3.284, 7.421, 9.298], [2.613, 5.385, 7.67], [0.312, 3.523, 12.757], [7.86, 4.992, 8.231], [8.038, 2.604, 7.412], [4.012, 5.965, 12.995], [3.978, 0.631, 5.83], [2.709, 4.539, 6.286], [8.825, 6.299, 9.936], [3.653, 8.196, 10.704], [3.137, 3.019, 6.583], [5.168, 0.045, 8.127], [8.206, 8.943, 8.454], [0.811, 9.806, 9.594], [0.126, 0.5, 6.213], [1.202, 4.577, 5.694], [2.591, 0.856, 7.999], [3.35, 3.285, 11.237], [9.595, 8.329, 7.876], [6.825, 8.054, 6.137], [2.608, 5.329, 13.51], [2.78, 1.459, 6.498], [3.992, 1.007, 10.301], [8.992, 4.563, 5.892], [8.981, 6.708, 11.486], [10.44, 6.802, 5.902], [6.033, 3.28, 10.57], [10.389, 5.257, 6.374], [10.209, 9.208, 10.673], [3.793, 6.082, 8.511], [0.124, 10.129, 11.979], [9.796, 3.868, 10.137], [6.883, 2.091, 11.269], [3.939, 5.173, 5.398], [8.042, 10.459, 7.889], [7.034, 8.044, 7.766], [0.086, 0.824, 7.825], [4.993, 6.322, 7.468], [9.786, 8.22, 6.26], [7.77, 4.099, 6.882], [8.675, 9.202, 10.024], [9.235, 4.966, 9.101], [5.213, 0.114, 9.745], [6.305, 4.276, 6.223], [5.329, 0.082, 6.504], [9.544, 3.768, 11.754], [7.97, 1.132, 6.777], [10.423, 5.112, 8.009], [2.534, 9.141, 11.4], [10.032, 4.379, 20.717], [2.066, 4.582, 20.508], [5.848, 7.943, 24.444], [9.944, 7.839, 20.833], [4.744, 4.4, 20.9], [4.898, 5.926, 18.841], [2.761, 3.29, 15.124], [7.272, 4.459, 20.627], [8.611, 2.691, 22.682], [1.891, 9.688, 24.07], [4.477, 0.94, 22.971], [5.477, 3.153, 15.52], [9.724, 4.441, 22.971], [8.767, 7.959, 19.086], [5.889, 6.186, 22.488], [1.318, 11.08, 16.587], [4.923, 2.799, 18.893], [10.34, 6.276, 18.682], [8.29, 7.937, 24.497], [3.038, 0.939, 24.495], [3.362, 6.19, 22.683], [1.958, 7.932, 20.173], [0.597, 7.941, 24.442], [7.696, 9.637, 18.243], [5.848, 4.439, 24.446], [0.64, 9.687, 22.486], [3.038, 4.439, 24.498], [1.89, 6.189, 24.07], [8.289, 0.938, 24.495], [7.143, 9.688, 24.072], [1.44, 8.058, 16.681], [1.891, 2.687, 24.071], [9.861, 9.504, 15.259], [0.639, 6.19, 22.484], [2.006, 11.22, 20.204], [0.898, 9.56, 20.428], [4.803, 7.918, 20.905], [3.361, 2.69, 22.682], [8.613, 9.688, 22.682], [8.61, 6.19, 22.68], [0.961, 6.266, 20.418], [9.986, 1.066, 20.765], [7.712, 6.192, 18.945], [2.294, 5.523, 17.872], [8.289, 4.44, 24.498], [5.889, 2.681, 22.489], [6.074, 6.271, 20.337], [0.638, 2.68, 22.486], [8.695, 4.433, 19.174], [4.156, 0.938, 14.304], [7.141, 2.687, 24.073], [5.82, 9.6, 20.321], [3.686, 1.125, 19.097], [3.635, 4.456, 19.159], [0.963, 2.694, 20.283], [8.151, 9.67, 16.245], [4.476, 4.44, 22.975], [6.241, 2.69, 20.41], [3.038, 7.939, 24.496], [5.889, 9.687, 22.488], [4.698, 1.03, 20.855], [9.727, 0.94, 22.969], [7.141, 6.189, 24.073], [3.361, 9.689, 22.681], [0.598, 4.441, 24.44], [4.476, 7.941, 22.972], [5.848, 0.94, 24.444], [0.597, 0.939, 24.442], [6.887, 10.848, 15.243], [8.729, 0.874, 19.1], [9.048, 0.995, 16.968], [9.727, 7.94, 22.969], [4.079, 2.247, 15.468], [0.281, 3.018, 15.456], [8.652, 4.774, 16.975], [5.82, 9.194, 13.089], [3.88, 1.437, 16.948], [10.107, 9.641, 18.93], [1.169, 4.291, 14.258], [0.623, 5.586, 15.402], [7.239, 8.137, 20.351], [7.728, 2.688, 18.928], [8.818, 7.565, 16.933], [5.897, 0.305, 13.794], [0.995, 6.348, 17.061], [1.077, 9.511, 15.628], [4.981, 4.851, 12.303], [7.184, 11.243, 20.388], [6.215, 6.03, 16.614], [7.145, 8.153, 15.236], [2.368, 2.758, 18.799], [1.866, 9.547, 13.974], [5.014, 6.649, 14.078], [10.255, 2.652, 18.609], [10.277, 7.719, 11.383], [7.824, 6.139, 16.236], [4.667, 9.968, 18.755], [6.529, 7.587, 13.64], [10.617, 1.937, 16.823]]}, "run_times": ["melt and quench of 2 cells with the learned potential PET-MAD, 64 runs (171 atoms): 2,274 to 5,690 s each on 4 vCPUs (AMD EPYC, Intel Xeon).", "r²SCAN relaxation, 128 runs (171 atoms): 137 to 883 s each on 16 vCPUs (AMD EPYC, Intel Xeon).", "HSE06 single point, 3 runs (171 atoms): 1,009 to 1,162 s each on 16 vCPUs (AMD EPYC)."]}